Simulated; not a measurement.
{"formula": "Rb2CuF6", "space_group": "I4/mmm", "property": "refractive index and optical absorption", "method": {"name": "r²SCAN by independent particles, moved to HSE06's gap, without excitons, local fields, phonons or spin–orbit coupling", "program": "dft", "known_error": "We have no test on magnets, and in our tests on 54 other crystals with direct gaps over 1.2 eV, it missed the refractive index measured below the gap by 3% on average."}, "notes": ["HSE06 can hold up moments and open a false gap in a compound of more than divalent copper that is really a metal.", "The onsets share the error of HSE06's gap. In our tests on 44 magnetic insulators of 3d metals, HSE06 missed the measured gap, mostly an edge of absorption, by 0.7 eV on average, and was usually too wide.", "The remaining notes are on the crystal's structure and ground state.", "r²SCAN can choose the wrong magnetic order, or give one to a crystal that really has none."], "caution": "Some of these results are doubtful; see the notes after them.", "structure": {"cell": {"a": 6.08, "c": 8.117}, "sites": [["Rb", "4d", 0, 0.5, 0.25], ["Cu", "2a", 0, 0, 0], ["F", "4e", 0, 0, 0.2161], ["F", "8h", 0.216, 0.216, 0]], "relaxed_in": "r²SCAN", "starting_structure": "a calculated one from the Materials Project"}, "values": {"refractive_index_at_long_wavelengths": 1.67, "electronic_permittivity": 2.79, "refractive_index_at_589_nm": 2.03, "refractive_index_at_589_nm_by_polarisation": {"across c": 1.95, "along c": 2.19}, "birefringence_at_long_wavelengths": 0.046, "birefringence_at_589_nm": 0.449, "abbe_number": null, "onset_of_direct_absorption_at_1_per_μm_eV": 2.07, "onset_above_band_gap_eV": 0.04, "onset_of_direct_absorption_at_10_per_μm_eV": 2.12, "direct_absorption_at_589_nm_per_μm": 8.0, "efficiency_of_an_ideal_solar_cell_0.5_μm_thick_by_direct_absorption_percent": 10.1}, "ground_state": {"method": "r²SCAN", "program": "dft", "energy_above_hull_meV_per_atom": 0, "magnetic_order": "antiferromagnetic", "kind_of_order_is_decided_in_this_method": false}, "notes_on_the_results": {"notes": ["Every transition is moved up by 1.66 eV, which makes the least direct gap 2.07 eV, as in HSE06. The band gap in HSE06 is 2.03 eV, and without phonons nothing is absorbed between the two.", "The transition across r²SCAN's least direct gap is forbidden or nearly so: its Kane energy 2|p|²/m is under 0.01 eV. No transition at that point up to 3.0 eV higher has a mean Kane energy of 1 eV. But absorption is strong just above that gap, so the transition across the least direct gap doesn't describe the edge.", "Some polarisation reaches 1 per μm at 2.07 eV, and each has done so by 2.63 eV. But they don't all reach it at once until 3.17 eV.", "Up to 9 eV, the mean ε₂, smoothed by 0.1 eV, has 6 peaks, of which the lowest in energy and the most prominent are 0.17 at 2.7 eV, 3.3 at 4.4 eV, 5.2 at 5.7 eV and 5.8 at 6.3 eV.", "Light of 589 nm lies above the direct gap, so the index there is the real part of a complex one, which we haven't tested and which can change fast with the wavelength. The mean index doesn't rise from 656 nm to 486, where it is 1.79 and 1.76, so it has no Abbe number.", "Sunlight (AM1.5G) offers 13.8 mA/cm² above the band gap of 2.03 eV, of which a film 500 nm thick on a mirror, with no reflection at its front, absorbs 6.4. With only the radiative loss of a perfect absorber with that gap, a film's efficiency would be 10.1%. That is as uncertain as the absorption near the edge.", "The shift exceeds the gap that it corrects, so the strength of the absorption near the edge is uncertain. Where that absorption is strong, the index is uncertain too, even at long wavelengths. In a magnet one shift for all transitions is crude, and those within an ion's own shell, which colour many such crystals, are missing.", "The order of its spins splits polarisations that the given structure makes alike, so the spread of the onsets is unsure, and the birefringence may owe something to that order.", "The remaining notes are on the crystal's structure and ground state.", "The crystal's relaxation began in space group Fm-3m with 9 atoms in the primitive cell, and didn't keep that symmetry.", "Learned potentials relaxed some other structures of this formula and put them higher, and DFT didn't calculate them, so one may still be lower.", "The magnetic order is undecided, since the lowest states are too close to rank with confidence.", "Without a U, the gap in r²SCAN of a compound with moments on an open d shell can be several times too narrow."]}, "run_times": {"this_property": ["HSE06 single point with band energies (18 atoms, 32 k-points, bands at 1 k-point, spin-polarised): 27 s on 16 vCPUs (Intel Xeon).", "r²SCAN single point with independent-particle optics (18 atoms, 144 k-points, 72-point k-mesh for the optics, 140 bands, k·p interpolation between the k-points, spin-polarised): 18 s on 16 vCPUs (AMD EPYC).", "r²SCAN single point with independent-particle optics (18 atoms, 144 k-points, 1 k-point for the optics, 22 empty bands, spin-polarised): 20 s on 16 vCPUs (AMD EPYC).", "Together these used 17 vCPU-minutes."]}}